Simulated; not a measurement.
{"formula": "ZnGa2Se4", "space_group": "I-42m", "property": "effective masses", "method": {"name": "r²SCAN without spin–orbit coupling or phonons, as the bare bands' conductivity masses, averaged over each edge's carriers at 300 K", "program": "The DFT code and BoltzTraP2 26.3.1", "known_error": "In our tests against HSE06 with spin–orbit coupling, r²SCAN's mean masses were 8% off for the electrons of 12 semiconductors and 13% off for the holes of nine, which were mostly too light."}, "notes": ["A carrier's mass is the harmonic mean over directions.", "The distance to the next band is the least at one k-point, among the states within 0.1 eV of the edge.", "Spin–orbit coupling splits a degenerate valence top, and can make the holes' density-of-states mass lighter.", "The remaining notes are on the crystal's structure and ground state.", "The gap in r²SCAN is typically 20 to 30% too narrow, by our tests."], "caution": "The crystal's structure or ground state is in some doubt; see the notes after the results.", "structure": {"cell": {"a": 5.463, "c": 11.28}, "sites": [["Zn", "2a", 0, 0, 0], ["Ga", "4d", 0, 0.5, 0.25], ["Se", "8i", 0.2346, 0.2346, 0.3802]], "relaxed_in": "r²SCAN", "starting_structure": "a calculated one from the Alexandria database"}, "values": {"electron_mass_mₑ": 0.17, "electron_masses_by_direction_mₑ": {"in the ab plane": 0.16, "along c": 0.19}, "electron_density_of_states_mass_mₑ": 0.16, "effective_density_of_conduction_states_at_300_K_per_cm3": 1.6e+18, "conduction_bottom_at": "Γ", "distance_to_the_next_conduction_band_eV": 1.25, "hole_mass_mₑ": 0.61, "hole_masses_by_direction_mₑ": {"in the ab plane": 0.55, "along c": 0.82}, "hole_density_of_states_mass_mₑ": 1.8, "effective_density_of_valence_states_at_300_K_per_cm3": 6.3e+19, "valence_top_at": "Γ", "distance_to_the_next_valence_band_eV": 0.0}, "ground_state": {"method": "r²SCAN", "program": "dft", "energy_above_hull_meV_per_atom": 8, "magnetic_order": "none"}, "notes_on_the_results": {"notes": ["Two bands meet at the valence top, to within 5 meV.", "The remaining notes are on the crystal's structure and ground state.", "The crystal lies 8 meV per atom above another structure of this formula, one from the Materials Project in space group I-4."]}, "run_times": {"this_property": ["r²SCAN single point with band energies (7 atoms, 75 k-points, bands at 46 k-points): 13 s on 4 vCPUs (AMD EPYC).", "r²SCAN single point with band energies, 5 runs (7 atoms, 75 k-points): from 11 s (bands at 251 k-points) to 20 s (bands at 320 k-points) on 16 vCPUs, summing to 71 s.", "BoltzTraP2, band interpolation and Boltzmann transport (7 atoms, 4 bands, 713 irreducible k-points): 25 s on 4 vCPUs (AMD EPYC).", "Together these used 21 vCPU-minutes."]}}